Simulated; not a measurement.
{"formula": "MnRh3Al2", "space_group": "P-3m1", "property": "relaxed structure and formation energy", "method": {"name": "r²SCAN", "program": "dft", "known_error": "On magnetic metals in our tests, it missed measured formation enthalpies by 0.08 eV per atom and volumes by 2% on average. Its competing phases and elements may have used any of our builds. Put on one zero, their energies agreed within 0.13 meV per atom in nine of ten, but about one magnetic run in fifty ended in another state."}, "notes": ["A learned potential took the relaxation's first steps, and DFT finished it. No distortion of lower symmetry was looked for, except any that an order of spins or orbitals brings, so the crystal may be unstable against one.", "The hull is built from a list of measured and predicted phases of these elements, in the same method. Most of those were relaxed by a learned potential and then loosely by DFT, which in a few left the potential's cell as it was.", "In our tests the cohesive energies of 22 transition metals missed by 0.4 eV per atom on average, and a compound carries its elements' errors in proportion.", "The states at the Fermi level are averaged over about 0.1 eV.", "A label such as Rh1 counts that element's sites, in the structure's order.", "The formation energy is relative to antiferromagnetic δ-Mn (lower in r²SCAN than its usual form), fcc Rh and fcc Al.", "r²SCAN can give a metal moments that are too large, or that the real one lacks, and can choose the wrong order."], "structure": {"cell": {"a": 4.234, "c": 5.205}, "sites": [["Mn", "1a", 0, 0, 0], ["Rh", "1b", 0, 0, 0.5], ["Rh", "2d", "1/3", "2/3", 0.1744], ["Al", "2d", "1/3", "2/3", 0.6727]], "relaxed_in": "r²SCAN", "before_relaxation": {"source": "a guess, made by putting other elements into another crystal's structure, and relaxing or resizing it with learned potentials", "space_group": "P-3m1", "cell": {"a": 4.24, "c": 5.198}, "sites": [["Mn", "1a", 0, 0, 0], ["Rh", "1b", 0, 0, 0.5], ["Rh", "2d", "1/3", "2/3", 0.1759], ["Al", "2d", "1/3", "2/3", 0.6753]]}}, "values": {"formation_energy_eV_per_atom": -0.97, "energy_above_hull_meV_per_atom": 0, "cohesive_energy_eV_per_atom": 5.43, "band_gap_eV": 0.0, "states_at_fermi_level_per_eV_per_atom": 0.21, "unenhanced_sommerfeld_coefficient_mJ_per_K2_per_mol_of_atoms": 0.5, "density_g_per_cm3": 8.58, "volume_Å3_per_atom": 13.47, "magnetic_order": "ferromagnetic", "kind_of_order_is_decided_in_this_method": true, "net_moment_μB_per_formula_unit": 4.57, "dimensions_of_bonding": 3, "is_polar": false, "nearest_neighbours_Å": {"Rh–Al": 2.57, "Mn–Rh": 2.6}, "neighbours": {"Mn": "8 Rh (2 at 2.60 and 6 at 2.61 Å) and 6 Al at 2.98 Å", "Rh1": "2 Mn at 2.60 Å, 6 Al at 2.60 Å and 6 Rh at 2.97 Å", "Rh2": "5 Al (3 at 2.57, 1 at 2.59 and 1 at 2.61 Å), 3 Mn at 2.61 Å and 6 Rh (3 at 2.97 and 3 at 3.04 Å)", "Al": "8 Rh at 2.57 to 2.61 Å, 3 Mn at 2.98 Å and 3 Al at 3.03 Å"}, "lowest_mixture_of_other_formulas": [{"formula": "MnRh4Al3", "space_group": "I4/mmm", "share_of_atoms": 0.667, "formation_energy_eV_per_atom": -1.026, "structure_is_by_analogy": true}, {"formula": "Rh2MnAl", "space_group": "Fm-3m", "share_of_atoms": 0.333, "formation_energy_eV_per_atom": -0.845, "structure_is_from": "the Materials Project"}], "energy_above_that_mixture_meV_per_atom": -4}, "notes_on_the_results": {"notes": ["Another structure of this formula, one from Alexandria in space group P4/mmm, lies 15 meV per atom above the crystal.", "The relaxed crystal is itself among the listed phases, one built by analogy with a form of MnNi₃Al₂.", "Its electrons could fill whole bands, but these overlap the next by at least 1.55 eV."]}, "run_times": {"relaxation_and_ground_state": ["The learned potential PET-OMat, first guess at the structure, which DFT may not use (6 atoms): 10 s on 4 vCPUs (AMD EPYC).", "r²SCAN single point, 8 runs (spin-polarised): from 5 s (6 atoms, 135 k-points) to 18 s (6 atoms, 1,152 k-points) on 4 vCPUs (AMD EPYC), summing to 93 s.", "r²SCAN single point, 7 runs (spin-polarised): from 11 s (12 atoms, 576 k-points) to 44 s (24 atoms, 288 k-points, light settings) on 16 vCPUs (AMD EPYC), summing to 2.4 min.", "r²SCAN relaxation, 3 runs (spin-polarised): from 8 s (6 atoms, 525 k-points, 5 steps) to 28 s (24 atoms, 162 k-points, 4 steps) on 16 vCPUs (AMD EPYC), summing to 46 s.", "r²SCAN single point with band energies (6 atoms, 1,152 k-points, bands at 330 k-points, spin-polarised): 12 s on 16 vCPUs (AMD EPYC).", "Together these used 60 vCPU-minutes."]}}